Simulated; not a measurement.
{"formula": "Cd2(C4O4)(OH)2", "space_group": "Pbca", "property": "band gap under pressure", "method": {"name": "r²SCAN+rVV10, from cells of slightly less and more volume with the shape and atoms relaxed, at 0 K", "program": "dft", "known_error": "In our tests of r²SCAN on nine mostly stiff crystals without moments, the gap's dE/d ln V was on average 1.0 eV from the measured one and its dE/dP 7 meV per GPa, though a soft crystal's error per GPa can be many times that."}, "notes": ["The remaining notes are on the crystal's structure and ground state.", "The gap of an oxide of Zn, Cd, In or tetravalent Sn in r²SCAN+rVV10 is often half the real one."], "caution": "Some of these results are doubtful; see the notes after them.", "values": {"gap_slope_with_pressure_meV_per_GPa": null, "gap_slope_with_log_volume_eV": null, "least_direct_gap_slope_with_log_volume_eV": null, "hydrostatic_bulk_modulus_GPa": 55.4}, "structure": {"cell": {"a": 5.797, "b": 15.785, "c": 6.858}, "sites": [["Cd", "8c", 0.0314, 0.1913, 0.1005], ["H", "8c", 0.2037, 0.6795, 0.7291], ["C", "8c", 0.0853, 0.0492, 0.4326], ["C", "8c", 0.1325, 0.541, 0.9603], ["O", "8c", 0.152, 0.7317, 0.6674], ["O", "8c", 0.1891, 0.1092, 0.3503], ["O", "8c", 0.2084, 0.0898, 0.9087]], "relaxed_in": "r²SCAN+rVV10", "starting_structure": "a measured one from the Crystallography Open Database"}, "ground_state": {"method": "r²SCAN+rVV10", "program": "dft", "energy_above_hull_meV_per_atom": 245, "band_gap_eV": 2.43, "magnetic_order": "none"}, "notes_on_the_results": {"notes": ["With 2% less and more volume (steps of 0.02 in ln V), and the shape and atoms relaxed, the pressure changes by +1.12 and −1.10 GPa, which is a bulk modulus of 55.4 GPa. Each 1% of volume changes a by 0.33%, b by 0.07% and c by 0.61%.", "The r²SCAN+rVV10 gap changes by +74 meV when squeezed and by −85 meV when stretched. Those make no single slope. The squeezed side alone gives a dE/d ln V of −3.68 eV and the stretched side −4.26, and neither counts as a result.", "The least direct gap changes by +81 meV when squeezed and by −90 meV when stretched. Those make no single slope. The squeezed side alone gives a dE/d ln V of −4.05 eV and the stretched side −4.49, and neither counts as a result."]}, "run_times": {"this_property": ["r²SCAN+rVV10 relaxation in a fixed cell, 6 runs (56 atoms, 72 k-points): from 43 s (6 steps) to 2.4 min (4 steps) on 16 vCPUs, summing to 9.8 min.", "r²SCAN+rVV10 single point with band energies, 3 runs (56 atoms, 18 k-points): from 30 s to 45 s (both of those: bands at 28 k-points) on 16 vCPUs (Intel Xeon), summing to 1.9 min.", "Together these used 3.1 vCPU-hours."]}}